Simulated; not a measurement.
{"formula": "HfTi3O8", "space_group": "P-1", "property": "a calculation that gave no result", "of": {"calculation": "a search for hops in a learned potential", "settings": {"ion": "O", "by": "interstitial"}}, "method": {"name": "a search for hops in a learned potential, for the crystal as relaxed in r²SCAN", "program": "UPET 0.3.1, and the DFT code"}, "notes": ["The remaining notes are on the crystal's structure and ground state.", "The gap in r²SCAN is typically 20 to 30% too narrow, by our tests."], "structure": {"cell": {"a": 4.891, "b": 5.16, "c": 9.853, "alpha": 91.16, "beta": 90.99, "gamma": 99.23}, "sites": [["Hf", "2i", 0.2148, 0.2923, 0.228], ["Ti", "2i", 0.2172, 0.2761, 0.7245], ["Ti", "2i", 0.2349, 0.7904, 0.5234], ["Ti", "2i", 0.2372, 0.7901, 0.0265], ["O", "2i", 0.0377, 0.0412, 0.3764], ["O", "2i", 0.0461, 0.0427, 0.8702], ["O", "2i", 0.0598, 0.5562, 0.3781], ["O", "2i", 0.0687, 0.5327, 0.881], ["O", "2i", 0.4231, 0.6312, 0.6524], ["O", "2i", 0.4411, 0.1368, 0.5934], ["O", "2i", 0.4409, 0.6567, 0.1605], ["O", "2i", 0.4441, 0.1448, 0.0863]], "relaxed_in": "r²SCAN", "starting_structure": "an ordered model of a disordered alloy, made by putting other elements into a structure from the Materials Project or the Crystallography Open Database and relaxing it with the learned potential PET-OMat"}, "ground_state": {"method": "r²SCAN", "program": "dft", "energy_above_hull_meV_per_atom": 50, "magnetic_order": "none"}, "notes_on_the_results": {"notes": ["No barrier is given for interstitial O, since the search in the learned potential failed to reach the saddle of a hop that may decide the barrier, and a second search, in PET-OMat, gave no sound path either. So DFT had no sound path to calculate. The search ran in the learned potential PET-MAD, in a supercell of 96 atoms that repeats every 10.3 Å, with the crystal's lattice held. The interstitial and its saddles were then relaxed again in a cell of 288 atoms (13.8 Å), whose energies are given. The potential has no notion of charge. The interstitial can rest in several forms. Form A is at (0.45, 0.03, 0.70), with 2 Ti at 1.95 to 2.25 Å and 1 O at 1.45 Å. Form B, which is 0.01 eV higher, is at (0.01, 0.45, 0.04), with 2 Ti at 1.98 to 2.08 Å and 1 O at 1.47 Å. Form C, which is 0.04 eV higher, is at (0.50, 0.39, 0.44), with 1 Ti at 1.87 Å and 1 O at 1.46 Å. Form D, which is 0.17 eV higher, is at (0.44, 0.54, 0.06), with 1 Ti at 1.90 Å and 1 O at 1.47 Å. Form E, which is 0.13 eV higher, is at (0.63, 0.21, 0.30), with 1 Ti at 1.95 Å and 1 O at 1.46 Å. Form F, which is 0.27 eV higher, is at (0.54, 0.09, 0.22), with 1 Hf at 2.05 Å and 1 O at 1.46 Å. Form G is 0.33 eV higher and H is 0.40 eV higher. Energies are counted from the interstitial's lowest form. The interstitial's lowest hops are one from form C to form E, in which 2 atoms move together, by 1.04 and 0.98 Å, with its saddle at 0.17 eV; one from form A to form C, in which 2 atoms move, but not in step, by 1.98 and 1.15 Å, at 1.30 eV in the smaller cell; one from form C to form E, in which 2 atoms move, but not in step, by 2.44 and 2.08 Å, at 1.33 eV in the smaller cell; one from form D to form F, in which 2 atoms move, but not in step, by 2.08 and 1.40 Å, at 1.66 eV in the smaller cell; one from form A to form E, in which 2 atoms move together, by 3.15 and 0.98 Å, at 1.69 eV. A saddle that is given only for the smaller cell couldn't be followed into the larger. Of 80 candidate hops, 5 were followed to a saddle. As the potential relaxes them, without DFT, the hops that it followed to a saddle cross the crystal along b at 1.33 eV, which is at best an upper limit. That figure doesn't count as a value. Halfway along, and roughly relaxed by the potential in the smaller cell, 2 hops whose saddles weren't reached lie at 0.44 eV and 0.47 eV. The search broke down there, so that is no result. Their bands had their highest images at 1.52 eV and 38.05 eV when given up, which is no result either. The search was then repeated with PET-OMat as the potential. As the potential relaxes them, without DFT, the hops that it followed to a saddle cross the crystal along [−1 1 1] at 0.99 eV, which is at best an upper limit. That figure doesn't count as a value. Halfway along, and roughly relaxed by the potential in the smaller cell, 3 hops whose saddles weren't reached lie at 0.16 eV, 0.29 eV and 0.42 eV. The search broke down there, so that is no result. Their bands had their highest images at 7.37 eV, 13.46 eV and 10.98 eV when given up, which is no result either. Every barrier, place, length and energy here, but the perfect crystal's, comes from structures that the learned potential relaxed and DFT didn't. Fixed settings of the search for hops, unless a run says otherwise: BFGS relaxes the defect's forms to 0.015 eV/Å or for 150 steps, whichever comes first. Each hop is first relaxed halfway along, in up to 5 of the roomiest ways past the atoms in between. Only hops that may bear on a barrier, and a few more, get a band, by one of those ways. Another way gets one only if its middle lies below that band's top, so a lower way can be missed. A band starts with 5 to 9 images between its ends, and has springs of 1 eV/Å² and the improved tangent. FIRE moves it to 0.3 eV/Å or for 25 steps, and then, with its top image climbing and looser limits for the others, to 0.04 eV/Å or for 80 steps. A band that passes a resting place is split there. A top image that hasn't settled is then moved on its own, by BFGS. A hop is given up if its ends relax to other places, if over 0.12 eV/Å is left on its top image, or if an atom jumps over 2.2 Å between images. In a larger cell BFGS relaxes each form and saddle to 0.01 eV/Å or for 110 steps, with a saddle kept from moving along its band. Any band still running 120 minutes into the search is stopped, and so is any relaxation at 180 minutes. Within one search, any second potential only recalculates the energies, with no atom moved, and its figures aren't given here."]}, "run_times": {"this_calculation": ["The learned potential PET-MAD, relaxations and nudged elastic bands for an interstitial's hops, then single points of the smaller cell in PET-OMat (97 atoms, at least 5 paths, minima and saddles relaxed again with 289 atoms): 2.1 h on 16 vCPUs (AMD EPYC).", "The learned potential PET-OMat, relaxations and nudged elastic bands for an interstitial's hops, then single points of the smaller cell in PET-MAD (97 atoms, at least 21 paths, minima and saddles relaxed again with 289 atoms): 2.1 h on 16 vCPUs (AMD EPYC).", "Together these used 66 vCPU-hours."]}}